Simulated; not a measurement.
{"formula": "ZnMoO4", "space_group": "P-1", "property": "permittivity and refractive index", "units": {}, "notes": ["The starting structure is a measured one from the Crystallography Open Database, with 36 atoms in the primitive cell.", "The ground states with a U are in PBE+U (U = 4.38 eV on Mo).", "A method without structure_from relaxed the crystal itself. Its time sums all of its runs on this crystal, with any search of magnetic orders. A method with structure_from starts from that ground state, whose runs its time leaves out, and so does one with relaxed_again_from, which then relaxes the crystal by its own method. Runs on elements and free atoms, which many crystals share, are mostly left out too. Machines differ, so like runs' times can differ severalfold. K-points are counted before symmetry."], "notes_on_several_methods": [{"methods": ["B3LYP", "HSE06", "HSE06+D3", "HSEsol", "PBE0", "r²SCAN0", "r²SCANh"], "note": "The force constants come from a coarser k-mesh than usual, and are corrected by the change that r²SCAN shows between the two."}], "caution": "Some of these results are doubtful; see the notes after them.", "calculated": {"the local density approximation": [{"method": "LDA", "program": "dft", "structure_from": "LDA", "calculation": "the dielectric response", "qualified_as": {"refractive index": "of the electrons alone, at long wavelengths", "birefringence": "of the electrons alone, at long wavelengths; in size"}, "values": {"static permittivity": 9.11, "electronic permittivity": 3.94, "refractive index": 1.98, "birefringence": 0.0759}, "details": {"static permittivity": "a mean over directions, with 9.55 along a, 9.23 across it in the plane of a and b, and 8.57 normal to that of the calculated P-1 cell", "electronic permittivity": "a mean over directions, with 4.06 along a, 3.96 across it in the plane of a and b, and 3.78 normal to that of the calculated P-1 cell", "refractive index": "a mean over directions, with 2.02 along a, 1.99 across it in the plane of a and b, and 1.95 normal to that of the calculated P-1 cell"}, "vCPU_hours": 0.32, "longest_run": "LDA DFPT Γ-point phonons, permittivity and Born charges with their ground state (36 atoms, 24 k-points, further k-points of its own for the field's response): 73 s on 16 vCPUs (AMD EPYC)"}], "GGAs": [{"method": "BLYP", "program": "dft", "structure_from": "BLYP", "calculation": "the dielectric response", "qualified_as": {"refractive index": "of the electrons alone, at long wavelengths", "birefringence": "of the electrons alone, at long wavelengths; in size"}, "values": {"static permittivity": 9.56, "electronic permittivity": 3.53, "refractive index": 1.88, "birefringence": 0.092}, "details": {"static permittivity": "a mean over directions, with 12.5 along a, 8.07 across it in the plane of a and b, and 8.14 normal to that of the calculated P-1 cell", "electronic permittivity": "a mean over directions, with 3.65 along a, 3.52 across it in the plane of a and b, and 3.42 normal to that of the calculated P-1 cell", "refractive index": "a mean over directions, with 1.91 along a, 1.88 across it in the plane of a and b, and 1.85 normal to that of the calculated P-1 cell"}, "vCPU_hours": 0.49, "longest_run": "BLYP DFPT Γ-point phonons, permittivity and Born charges with their ground state (36 atoms, 18 k-points, 18-point k-mesh for the density and further k-points of its own for the field's response): 1.9 min on 16 vCPUs (AMD EPYC)"}, {"method": "PBE", "program": "dft", "structure_from": "PBE", "calculation": "the dielectric response", "qualified_as": {"refractive index": "of the electrons alone, at long wavelengths", "birefringence": "of the electrons alone, at long wavelengths; in size"}, "values": {"static permittivity": 9.2, "electronic permittivity": 3.61, "refractive index": 1.9, "birefringence": 0.0888}, "details": {"static permittivity": "a mean over directions, with 11 along a, 8.17 across it in the plane of a and b, and 8.42 normal to that of the calculated P-1 cell", "electronic permittivity": "a mean over directions, with 3.74 along a, 3.61 across it in the plane of a and b, and 3.49 normal to that of the calculated P-1 cell", "refractive index": "a mean over directions, with 1.94 along a, 1.9 across it in the plane of a and b, and 1.87 normal to that of the calculated P-1 cell"}, "vCPU_hours": 7.9, "longest_run": "PBE DFPT Γ-point phonons, permittivity and Born charges with their ground state (36 atoms, 24 k-points): 29 min on 16 vCPUs (AMD EPYC)"}, {"method": "PBEsol", "program": "dft", "structure_from": "PBEsol", "calculation": "the dielectric response", "qualified_as": {"refractive index": "of the electrons alone, at long wavelengths", "birefringence": "of the electrons alone, at long wavelengths; in size"}, "values": {"static permittivity": 9.12, "electronic permittivity": 3.81, "refractive index": 1.95, "birefringence": 0.0739}, "details": {"static permittivity": "a mean over directions, with 9.8 along a, 8.8 across it in the plane of a and b, and 8.75 normal to that of the calculated P-1 cell", "electronic permittivity": "a mean over directions, with 3.93 along a, 3.82 across it in the plane of a and b, and 3.67 normal to that of the calculated P-1 cell", "refractive index": "a mean over directions, with 1.98 along a, 1.95 across it in the plane of a and b, and 1.92 normal to that of the calculated P-1 cell"}, "vCPU_hours": 0.49, "longest_run": "PBEsol DFPT Γ-point phonons, permittivity and Born charges with their ground state (36 atoms, 24 k-points, further k-points of its own for the field's response): 1.8 min on 16 vCPUs (AMD EPYC)"}, {"method": "revPBE", "program": "dft", "structure_from": "revPBE", "calculation": "the dielectric response", "qualified_as": {"refractive index": "of the electrons alone, at long wavelengths", "birefringence": "of the electrons alone, at long wavelengths; in size"}, "values": {"static permittivity": 9.74, "electronic permittivity": 3.49, "refractive index": 1.87, "birefringence": 0.0934}, "details": {"static permittivity": "a mean over directions, with 12.5 along a, 8.25 across it in the plane of a and b, and 8.42 normal to that of the calculated P-1 cell", "electronic permittivity": "a mean over directions, with 3.62 along a, 3.48 across it in the plane of a and b, and 3.38 normal to that of the calculated P-1 cell", "refractive index": "a mean over directions, with 1.9 along a, 1.87 across it in the plane of a and b, and 1.84 normal to that of the calculated P-1 cell"}, "vCPU_hours": 0.39, "longest_run": "revPBE DFPT Γ-point phonons, permittivity and Born charges with their ground state (36 atoms, 24 k-points, 24-point k-mesh for the density and further k-points of its own for the field's response): 88 s on 16 vCPUs (AMD EPYC)"}, {"method": "RPBE", "program": "dft", "structure_from": "RPBE", "calculation": "the dielectric response", "qualified_as": {"refractive index": "of the electrons alone, at long wavelengths", "birefringence": "of the electrons alone, at long wavelengths; in size"}, "caution": "Some of these results are doubtful; see the notes after them.", "values": {"static permittivity": 10.1, "electronic permittivity": 3.47, "refractive index": 1.86, "birefringence": 0.093}, "details": {"static permittivity": "a mean over directions, with 13.4 along a, 8.34 across it in the plane of a and b, and 8.54 normal to that of the calculated P-1 cell", "electronic permittivity": "a mean over directions, with 3.59 along a, 3.46 across it in the plane of a and b, and 3.36 normal to that of the calculated P-1 cell", "refractive index": "a mean over directions, with 1.89 along a, 1.86 across it in the plane of a and b, and 1.83 normal to that of the calculated P-1 cell"}, "vCPU_hours": 0.54, "longest_run": "RPBE DFPT Γ-point phonons, permittivity and Born charges with their ground state (36 atoms, 18 k-points, 18-point k-mesh for the density and further k-points of its own for the field's response): 2.0 min on 16 vCPUs (AMD EPYC)", "notes_on_the_results": {"notes": ["Its relaxation moved far from the starting structure, so its bonding may differ from the real crystal's."]}}], "GGAs with dispersion forces": [{"method": "PBE+D3", "program": "dft", "structure_from": "PBE+D3", "calculation": "the dielectric response", "qualified_as": {"refractive index": "of the electrons alone, at long wavelengths", "birefringence": "of the electrons alone, at long wavelengths; in size"}, "caution": "Some of these results are doubtful; see the notes after them.", "values": {"static permittivity": 9.09, "electronic permittivity": 3.74, "refractive index": 1.93, "birefringence": 0.07}, "details": {"static permittivity": "a mean over directions, with 10.1 along a, 8.6 across it in the plane of a and b, and 8.55 normal to that of the calculated P-1 cell", "electronic permittivity": "a mean over directions, with 3.85 along a, 3.75 across it in the plane of a and b, and 3.63 normal to that of the calculated P-1 cell", "refractive index": "a mean over directions, with 1.96 along a, 1.94 across it in the plane of a and b, and 1.9 normal to that of the calculated P-1 cell"}, "vCPU_hours": 10, "longest_run": "PBE+D3 DFPT Γ-point phonons, permittivity and Born charges with their ground state (36 atoms, 24 k-points): 39 min on 16 vCPUs (AMD EPYC)"}, {"method": "revPBE+D3", "program": "dft", "structure_from": "revPBE+D3", "calculation": "the dielectric response", "qualified_as": {"refractive index": "of the electrons alone, at long wavelengths", "birefringence": "of the electrons alone, at long wavelengths; in size"}, "caution": "Some of these results are doubtful; see the notes after them.", "values": {"static permittivity": 9.08, "electronic permittivity": 3.73, "refractive index": 1.93, "birefringence": 0.0661}, "details": {"static permittivity": "a mean over directions, with 10.4 along a, 8.49 across it in the plane of a and b, and 8.36 normal to that of the calculated P-1 cell", "electronic permittivity": "a mean over directions, with 3.82 along a, 3.74 across it in the plane of a and b, and 3.62 normal to that of the calculated P-1 cell", "refractive index": "a mean over directions, with 1.95 along a, 1.93 across it in the plane of a and b, and 1.9 normal to that of the calculated P-1 cell"}, "vCPU_hours": 0.35, "longest_run": "revPBE+D3 DFPT Γ-point phonons, permittivity and Born charges with their ground state (36 atoms, 24 k-points, further k-points of its own for the field's response): 78 s on 16 vCPUs (AMD EPYC)"}], "meta-GGAs": [{"method": "r²SCAN", "program": "dft", "structure_from": "r²SCAN", "calculation": "the dielectric response", "qualified_as": {"refractive index": "of the electrons alone, at long wavelengths", "birefringence": "of the electrons alone, at long wavelengths; in size"}, "values": {"static permittivity": 8.52, "electronic permittivity": 3.55, "refractive index": 1.88, "birefringence": 0.063}, "details": {"static permittivity": "a mean over directions, with 9.24 along a, 8.18 across it in the plane of a and b, and 8.14 normal to that of the calculated P-1 cell", "electronic permittivity": "a mean over directions, with 3.64 along a, 3.56 across it in the plane of a and b, and 3.44 normal to that of the calculated P-1 cell", "refractive index": "a mean over directions, with 1.91 along a, 1.89 across it in the plane of a and b, and 1.86 normal to that of the calculated P-1 cell"}, "vCPU_hours": 0.53, "longest_run": "r²SCAN DFPT Γ-point phonons, permittivity and Born charges with their ground state (36 atoms, 24 k-points, further k-points of its own for the field's response): 2.0 min on 16 vCPUs (AMD EPYC)"}, {"method": "r²SCAN", "program": "dft", "structure_from": "r²SCAN+rVV10", "calculation": "the dielectric response", "qualified_as": {"refractive index": "of the electrons alone, at long wavelengths", "birefringence": "of the electrons alone, at long wavelengths; in size"}, "values": {"electronic permittivity": 3.59, "refractive index": 1.89, "birefringence": 0.0613}, "details": {"electronic permittivity": "a mean over directions, with 3.68 along a, 3.6 across it in the plane of a and b, and 3.48 normal to that of the calculated P-1 cell", "refractive index": "a mean over directions, with 1.92 along a, 1.9 across it in the plane of a and b, and 1.87 normal to that of the calculated P-1 cell"}, "vCPU_hours": 7.5, "longest_run": "r²SCAN+rVV10 finite-difference Γ-point phonons with their ground state (36 atoms, 24 k-points): 28 min on 16 vCPUs (Intel Xeon)", "time_is_shared_with": ["r²SCAN+rVV10"]}, {"method": "r²SCAN", "program": "dft", "structure_from": "r²SCAN+D4", "calculation": "the dielectric response", "qualified_as": {"refractive index": "of the electrons alone, at long wavelengths", "birefringence": "of the electrons alone, at long wavelengths; in size"}, "values": {"electronic permittivity": 3.57, "refractive index": 1.89, "birefringence": 0.0617}, "details": {"electronic permittivity": "a mean over directions, with 3.66 along a, 3.58 across it in the plane of a and b, and 3.47 normal to that of the calculated P-1 cell", "refractive index": "a mean over directions, with 1.91 along a, 1.89 across it in the plane of a and b, and 1.86 normal to that of the calculated P-1 cell"}, "vCPU_hours": 7.0, "longest_run": "r²SCAN+D4 finite-difference Γ-point phonons with their ground state (36 atoms, 24 k-points): 26 min on 16 vCPUs (Intel Xeon)", "time_is_shared_with": ["r²SCAN+D4"]}, {"method": "r²SCAN+D3", "program": "dft", "structure_from": "r²SCAN+D3", "calculation": "the dielectric response", "qualified_as": {"refractive index": "of the electrons alone, at long wavelengths", "birefringence": "of the electrons alone, at long wavelengths; in size"}, "caution": "Some of these results are doubtful; see the notes after them.", "values": {"static permittivity": 8.35, "electronic permittivity": 3.58, "refractive index": 1.89, "birefringence": 0.0615}, "details": {"static permittivity": "a mean over directions, with 9.1 along a, 8.06 across it in the plane of a and b, and 7.9 normal to that of the calculated P-1 cell", "electronic permittivity": "a mean over directions, with 3.67 along a, 3.59 across it in the plane of a and b, and 3.47 normal to that of the calculated P-1 cell", "refractive index": "a mean over directions, with 1.92 along a, 1.89 across it in the plane of a and b, and 1.86 normal to that of the calculated P-1 cell"}, "vCPU_hours": 0.93, "longest_run": "r²SCAN+D3 DFPT Γ-point phonons, permittivity and Born charges with their ground state (36 atoms, 24 k-points, further k-points of its own for the field's response): 3.5 min on 16 vCPUs (Intel Xeon)"}, {"method": "r²SCAN+D4", "program": "dft", "structure_from": "r²SCAN+D4", "calculation": "the dielectric response", "values": {"static permittivity": 8.37}, "details": {"static permittivity": "a mean over directions, with 9.13 along a, 8.06 across it in the plane of a and b, and 7.93 normal to that of the calculated P-1 cell"}, "vCPU_hours": 7.0, "longest_run": "r²SCAN+D4 finite-difference Γ-point phonons with their ground state (36 atoms, 24 k-points): 26 min on 16 vCPUs (Intel Xeon)", "time_is_shared_with": ["r²SCAN"]}, {"method": "r²SCAN+rVV10", "program": "dft", "structure_from": "r²SCAN+rVV10", "calculation": "the dielectric response", "values": {"static permittivity": 8.33}, "details": {"static permittivity": "a mean over directions, with 9.07 along a, 8.06 across it in the plane of a and b, and 7.87 normal to that of the calculated P-1 cell"}, "vCPU_hours": 7.5, "longest_run": "r²SCAN+rVV10 finite-difference Γ-point phonons with their ground state (36 atoms, 24 k-points): 28 min on 16 vCPUs (Intel Xeon)", "time_is_shared_with": ["r²SCAN"]}], "functionals with a Hubbard U": [{"method": "PBE+U", "program": "dft", "structure_from": "PBE+U", "calculation": "the dielectric response", "qualified_as": {"refractive index": "of the electrons alone, at long wavelengths", "birefringence": "of the electrons alone, at long wavelengths; in size"}, "values": {"static permittivity": 9.25, "electronic permittivity": 3.61, "refractive index": 1.9, "birefringence": 0.0849}, "details": {"static permittivity": "a mean over directions, with 11.1 along a, 8.23 across it in the plane of a and b, and 8.41 normal to that of the calculated P-1 cell", "electronic permittivity": "a mean over directions, with 3.74 along a, 3.61 across it in the plane of a and b, and 3.49 normal to that of the calculated P-1 cell", "refractive index": "a mean over directions, with 1.93 along a, 1.9 across it in the plane of a and b, and 1.87 normal to that of the calculated P-1 cell"}, "vCPU_hours": 12, "longest_run": "PBE+U DFPT Γ-point phonons, permittivity and Born charges with their ground state (36 atoms, 24 k-points): 46 min on 16 vCPUs (AMD EPYC)"}], "hybrid functionals": [{"method": "B3LYP", "program": "dft", "structure_from": "B3LYP", "calculation": "the dielectric response", "qualified_as": {"refractive index": "of the electrons alone, at long wavelengths", "birefringence": "of the electrons alone, at long wavelengths; in size"}, "values": {"static permittivity": 8.73, "electronic permittivity": 3.21, "refractive index": 1.79, "birefringence": 0.0693}, "details": {"static permittivity": "a mean over directions, with 10.9 along a, 7.58 across it in the plane of a and b, and 7.7 normal to that of the calculated P-1 cell", "electronic permittivity": "a mean over directions, with 3.3 along a, 3.2 across it in the plane of a and b, and 3.12 normal to that of the calculated P-1 cell", "refractive index": "a mean over directions, with 1.82 along a, 1.79 across it in the plane of a and b, and 1.77 normal to that of the calculated P-1 cell"}, "vCPU_hours": 87, "longest_run": "B3LYP DFPT Γ-point phonons with their ground state (36 atoms, 8 k-points): 2.6 h on 32 vCPUs (AMD EPYC)"}, {"method": "HSE06", "program": "dft", "structure_from": "HSE06", "calculation": "the dielectric response", "qualified_as": {"refractive index": "of the electrons alone, at long wavelengths", "birefringence": "of the electrons alone, at long wavelengths; in size"}, "values": {"static permittivity": 9.12, "electronic permittivity": 3.25, "refractive index": 1.8, "birefringence": 0.0542}, "details": {"static permittivity": "a mean over directions, with 9.78 along a, 8.42 across it in the plane of a and b, and 9.17 normal to that of the calculated P-1 cell", "electronic permittivity": "a mean over directions, with 3.32 along a, 3.26 across it in the plane of a and b, and 3.16 normal to that of the calculated P-1 cell", "refractive index": "a mean over directions, with 1.82 along a, 1.81 across it in the plane of a and b, and 1.78 normal to that of the calculated P-1 cell"}, "vCPU_hours": 41, "longest_run": "HSE06 DFPT Γ-point phonons with their ground state (36 atoms, 12 k-points): 65 min on 32 vCPUs (Intel Xeon)"}, {"method": "HSE06+D3", "program": "dft", "structure_from": "HSE06+D3", "calculation": "the dielectric response", "qualified_as": {"refractive index": "of the electrons alone, at long wavelengths", "birefringence": "of the electrons alone, at long wavelengths; in size"}, "caution": "Some of these results are doubtful; see the notes after them.", "values": {"static permittivity": 8.35, "electronic permittivity": 3.32, "refractive index": 1.82, "birefringence": 0.0495}, "details": {"static permittivity": "a mean over directions, with 9.2 along a, 7.97 across it in the plane of a and b, and 7.89 normal to that of the calculated P-1 cell", "electronic permittivity": "a mean over directions, with 3.38 along a, 3.33 across it in the plane of a and b, and 3.23 normal to that of the calculated P-1 cell", "refractive index": "a mean over directions, with 1.84 along a, 1.83 across it in the plane of a and b, and 1.8 normal to that of the calculated P-1 cell"}, "vCPU_hours": 18, "longest_run": "HSE06+D3 DFPT Γ-point phonons with their ground state (36 atoms, 12 k-points): 24 min on 32 vCPUs (AMD EPYC)"}, {"method": "HSEsol", "program": "dft", "structure_from": "HSEsol", "calculation": "the dielectric response", "qualified_as": {"refractive index": "of the electrons alone, at long wavelengths", "birefringence": "of the electrons alone, at long wavelengths; in size"}, "values": {"static permittivity": 8.52, "electronic permittivity": 3.33, "refractive index": 1.83, "birefringence": 0.0521}, "details": {"static permittivity": "a mean over directions, with 9.12 along a, 8.2 across it in the plane of a and b, and 8.25 normal to that of the calculated P-1 cell", "electronic permittivity": "a mean over directions, with 3.41 along a, 3.35 across it in the plane of a and b, and 3.25 normal to that of the calculated P-1 cell", "refractive index": "a mean over directions, with 1.85 along a, 1.83 across it in the plane of a and b, and 1.8 normal to that of the calculated P-1 cell"}, "vCPU_hours": 100, "longest_run": "HSEsol DFPT Γ-point phonons with their ground state (36 atoms, 12 k-points): 2.9 h on 32 vCPUs (AMD EPYC)"}, {"method": "PBE0", "program": "dft", "structure_from": "PBE0", "calculation": "the dielectric response", "qualified_as": {"refractive index": "of the electrons alone, at long wavelengths", "birefringence": "of the electrons alone, at long wavelengths; in size"}, "values": {"static permittivity": 9.07, "electronic permittivity": 3.25, "refractive index": 1.8, "birefringence": 0.0529}, "details": {"static permittivity": "a mean over directions, with 9.75 along a, 8.4 across it in the plane of a and b, and 9.06 normal to that of the calculated P-1 cell", "electronic permittivity": "a mean over directions, with 3.32 along a, 3.26 across it in the plane of a and b, and 3.16 normal to that of the calculated P-1 cell", "refractive index": "a mean over directions, with 1.82 along a, 1.8 across it in the plane of a and b, and 1.78 normal to that of the calculated P-1 cell"}, "vCPU_hours": 121, "longest_run": "PBE0 DFPT Γ-point phonons with their ground state (36 atoms, 12 k-points): 3.6 h on 32 vCPUs (Intel Xeon)"}, {"method": "r²SCAN0", "program": "dft", "structure_from": "r²SCAN0", "calculation": "the dielectric response", "qualified_as": {"refractive index": "of the electrons alone, at long wavelengths", "birefringence": "of the electrons alone, at long wavelengths; in size"}, "values": {"static permittivity": 8.19, "electronic permittivity": 3.2, "refractive index": 1.79, "birefringence": 0.0459}, "details": {"static permittivity": "a mean over directions, with 8.84 along a, 7.86 across it in the plane of a and b, and 7.88 normal to that of the calculated P-1 cell", "electronic permittivity": "a mean over directions, with 3.26 along a, 3.22 across it in the plane of a and b, and 3.13 normal to that of the calculated P-1 cell", "refractive index": "a mean over directions, with 1.81 along a, 1.79 across it in the plane of a and b, and 1.77 normal to that of the calculated P-1 cell"}, "vCPU_hours": 97, "longest_run": "r²SCAN0 DFPT Γ-point phonons with their ground state (36 atoms, 12 k-points): 2.9 h on 32 vCPUs (AMD EPYC)"}, {"method": "r²SCANh", "program": "dft", "structure_from": "r²SCANh", "calculation": "the dielectric response", "qualified_as": {"refractive index": "of the electrons alone, at long wavelengths", "birefringence": "of the electrons alone, at long wavelengths; in size"}, "values": {"static permittivity": 8.37, "electronic permittivity": 3.38, "refractive index": 1.84, "birefringence": 0.0561}, "details": {"static permittivity": "a mean over directions, with 9.07 along a, 8.03 across it in the plane of a and b, and 8.01 normal to that of the calculated P-1 cell", "electronic permittivity": "a mean over directions, with 3.45 along a, 3.39 across it in the plane of a and b, and 3.29 normal to that of the calculated P-1 cell", "refractive index": "a mean over directions, with 1.86 along a, 1.84 across it in the plane of a and b, and 1.81 normal to that of the calculated P-1 cell"}, "vCPU_hours": 100, "longest_run": "r²SCANh DFPT Γ-point phonons with their ground state (36 atoms, 12 k-points): 3.0 h on 32 vCPUs (Intel Xeon)"}]}, "notes_on_the_results": {"notes_on_several_methods": [{"methods": ["PBE+D3", "revPBE+D3", "r²SCAN+D3", "HSE06+D3"], "note": "D3's coefficients change steeply with this crystal's size, which may have given it a false cell, energy, modulus or magnetic order."}]}}